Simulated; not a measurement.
{"material": "amorphous SiO₂/largely crystalline HfO₂ with an oxide layer of 75% Y and 25% Rb", "family": "dipole layers between amorphous silica and largely crystalline hafnia", "design": {"dopant": "Y", "codopant": "Rb", "share": 25}, "added_cations_1e14_per_cm2": {"Rb": 1.81, "Y": 5.44}, "method": "Learned potentials made this structure. NEP89 quenched the two films, and PET-MAD relaxed them, and then, with every mass set to 25 u, melted the middle of the stack at 5000 K, held it at 3200 K for 4.5 ps, cooled it to 1400 K in 9 ps and then to 100 K, and relaxed it. r²SCAN at 500 eV (PAW, Γ point, dipole correction) then relaxed it for up to 12 steps, towards 0.12 eV/Å. Atoms tagged 0 stayed where the potentials put them, and those tagged 2 moved as one body. The undoped stacks' and crystalline oxides' values were calculated beforehand in the DFT code, with the same PAW files. A threshold shift is the vacuum step of a blank, which is the same stack with a layer of HfO₂, less this stack's.", "check_against_measurements": "This method missed its check: for six elements, differences between mean shifts were 0.32 V off, where 0.25 was allowed and predicting no change gives 0.44. That supports a large change's direction, and not its size. The other quantities are unchecked. No measured shift was compared for Rb. Measured with Y alone, in other stacks: −0.14 V for 0.1 nm of its oxide, and −0.22 V for 0.7 nm (Zheng et al., IEEE Transactions on Electron Devices, 2022).", "limits": "There is no silicon channel, gate metal or fixed charge, and the layer was put at the interface by hand. The potentials have no explicit long-range electrostatics. PET-MAD's energies favour large dipoles more than r²SCAN's do, so it probably exaggerates differences between layers. The slab's free faces can set its gap. The melt's height is fixed by an assumed volume for each oxide, which the added thickness mostly repeats.", "note": "This is one small glass. Its step scatters from glass to glass by 0.6 to 1.2 V, depending on the layer, so only the mean of many is a prediction. A state's shares are as the DFT code divides it among the atoms, and another division would give other shares.", "zero_of_the_shifts": "The blank only adds HfO₂ to HfO₂, which should shift nothing, yet its vacuum step lies 0.26 ± 0.05 V from that of the stack with no layer, for an unknown cause. So the zero of these shifts is unsure by about that much, and those from the blank were mostly more negative than the measured ones.", "threshold_shift_of_all_cells_V": {"mean": -1.014, "standard_error": 0.09, "cells": 125, "mean_from_the_stack_with_no_layer": -0.749}, "r2SCAN": {"vacuum_step_hafnia_less_silica_eV": -1.219, "slab_gap_eV": 3.801, "highest_filled_state_shares": {"Si": 0.0, "O": 0.94, "Hf": 0.05, "Rb": 0.0, "Y": 0.01}, "lowest_empty_state_shares": {"Si": 0.02, "O": 0.53, "Hf": 0.12, "Rb": 0.08, "Y": 0.24}, "threshold_shift_V": -0.802, "largest_force_left_eV_per_angstrom": 0.069, "dopants": {"Rb": {"effective_coordination_number": 6.52, "oxygen_bond_angstrom": 2.986, "share_of_its_oxygens_on_Si": 0.62, "share_of_its_oxygens_on_Hf": 0.54}, "Y": {"effective_coordination_number": 5.58, "oxygen_bond_angstrom": 2.249, "share_of_its_oxygens_on_Si": 0.41, "share_of_its_oxygens_on_Hf": 0.63}}, "Si_O_Si_bridges": 44, "oxygens_on_one_Si": 9, "O_O_bonds": 0}, "structure_from_the_learned_potentials": {"cell_angstrom": [10.5, 10.5, 29.0], "elements": "Si O O Si O O Si O O O O O O O O O O O Si Si O Si O O O O Si Si O O Si O O Si Si O Si O Si Si O O O O Si Si O O O O O O O Si Si O O O Si Si Si O O Si O O O Si O O O Si O Hf Hf O Hf O O O Hf O O Hf O O O O O O Hf Hf Hf O O O O Hf O Hf Hf O O Hf Hf O O Hf O Hf Hf O Hf O Hf O Hf O O O O O Hf O O Hf O O O Hf O O O O O O O O O O O Hf O Hf O O O Rb O O Y O Y O Rb O Y Y O Y O Y", "tags": "110110010111001001101111011001000100010100000111100100100011011010001010111222122112212221121211222211121221122221121111221122121121211221221112111111111111111111", "positions_angstrom": [[3.843, 10.163, 11.602], [3.458, 6.769, 9.821], [6.627, 9.704, 5.525], [1.062, 0.548, 11.268], [2.045, 10.15, 15.148], [6.718, 4.893, 7.719], [4.509, 2.993, 8.432], [5.894, 2.913, 9.277], [7.6, 8.615, 7.817], [2.662, 0.83, 11.429], [5.37, 5.645, 11.592], [4.02, 9.784, 10.002], [5.556, 5.339, 5.382], [1.045, 4.351, 6.043], [0.861, 9.665, 10.455], [8.348, 3.036, 8.382], [1.243, 9.675, 5.656], [7.482, 4.756, 10.3], [0.432, 5.858, 11.179], [0.204, 8.68, 6.432], [2.771, 9.229, 12.671], [6.28, 9.679, 12.043], [7.232, 9.444, 13.348], [10.136, 6.275, 12.475], [4.457, 6.346, 7.501], [0.591, 0.252, 12.82], [6.858, 6.093, 11.028], [7.862, 9.688, 6.602], [9.864, 2.401, 6.345], [10.395, 4.49, 10.431], [4.021, 10.445, 8.542], [7.293, 3.114, 5.934], [2.915, 6.08, 5.409], [0.718, 3.143, 9.992], [3.371, 5.82, 8.564], [4.822, 3.277, 6.853], [7.117, 3.914, 8.963], [9.062, 8.482, 9.994], [1.555, 5.878, 6.298], [4.926, 4.868, 12.988], [3.652, 4.265, 8.982], [3.831, 10.454, 5.421], [1.917, 5.953, 7.879], [3.85, 1.557, 8.631], [6.113, 4.17, 6.38], [2.398, 3.956, 12.283], [6.724, 7.187, 9.83], [0.66, 7.081, 10.126], [5.014, 8.658, 11.981], [1.891, 1.73, 6.274], [5.171, 9.845, 7.56], [2.04, 3.195, 10.906], [8.015, 0.734, 7.09], [0.844, 2.901, 6.779], [1.516, 9.704, 13.698], [9.223, 9.119, 5.924], [2.683, 10.059, 7.706], [0.941, 3.118, 8.392], [0.123, 8.519, 9.592], [7.524, 8.544, 9.478], [2.395, 0.167, 6.219], [3.89, 5.887, 13.679], [7.58, 6.679, 12.304], [8.362, 2.306, 6.911], [5.194, 0.473, 12.186], [4.749, 7.971, 5.502], [0.517, 7.113, 6.041], [4.431, 6.442, 5.887], [6.966, 9.699, 10.54], [0.293, 8.938, 8.04], [0.142, 1.694, 10.548], [5.069, 9.499, 5.961], [8.657, 7.771, 15.7], [6.358, 1.962, 19.516], [9.076, 0.471, 18.473], [3.735, 9.12, 21.799], [4.853, 7.371, 22.088], [6.218, 0.368, 23.56], [2.408, 7.37, 19.62], [3.734, 5.625, 21.799], [4.85, 0.37, 22.085], [7.572, 0.273, 19.834], [1.948, 5.494, 11.775], [7.516, 9.114, 23.188], [3.735, 2.122, 21.797], [7.966, 2.296, 18.404], [8.986, 5.617, 21.799], [6.262, 2.114, 21.601], [8.66, 0.364, 23.61], [5.437, 3.848, 19.937], [9.115, 7.517, 18.075], [2.268, 9.118, 23.192], [1.309, 5.682, 19.399], [3.411, 3.872, 23.611], [4.128, 4.068, 16.145], [2.481, 3.9, 19.841], [8.66, 3.863, 23.609], [4.85, 3.873, 22.085], [8.665, 7.366, 23.616], [7.513, 2.114, 23.186], [1.178, 8.424, 16.238], [10.311, 7.39, 19.876], [10.363, 1.932, 17.89], [2.265, 2.121, 23.187], [5.953, 4.953, 15.914], [0.969, 3.871, 23.561], [8.987, 9.114, 21.799], [1.267, 9.069, 19.485], [5.183, 7.354, 19.853], [10.104, 7.366, 22.091], [10.1, 3.866, 22.086], [1.016, 9.109, 21.608], [7.516, 5.615, 23.188], [10.288, 0.339, 20.011], [6.393, 9.151, 19.41], [3.417, 7.373, 23.618], [1.241, 2.218, 19.4], [0.394, 6.819, 17.428], [2.617, 5.361, 17.837], [5.057, 0.313, 19.924], [6.264, 9.112, 21.604], [6.223, 7.366, 23.562], [3.91, 3.791, 18.296], [10.389, 4.001, 19.602], [6.219, 3.869, 23.56], [2.265, 5.621, 23.191], [5.747, 6.942, 15.923], [1.012, 2.114, 21.603], [2.244, 0.363, 19.659], [9.234, 3.821, 17.588], [6.263, 5.616, 21.603], [7.658, 4.063, 16.298], [1.013, 5.615, 21.606], [8.331, 5.558, 18.397], [0.12, 4.255, 16.307], [3.411, 0.372, 23.61], [8.985, 2.113, 21.796], [2.452, 9.081, 17.694], [0.974, 7.365, 23.566], [0.97, 0.37, 23.561], [7.846, 9.334, 17.736], [6.576, 5.824, 19.543], [6.11, 4.384, 13.942], [10.101, 0.365, 22.086], [5.164, 2.107, 17.941], [10.383, 9.326, 17.863], [7.66, 7.578, 19.597], [3.935, 1.774, 14.494], [4.002, 3.646, 12.421], [1.701, 3.707, 13.694], [3.906, 7.279, 17.73], [5.391, 5.412, 17.981], [3.507, 7.132, 11.848], [2.58, 2.285, 17.858], [9.094, 3.875, 13.738], [0.554, 8.458, 14.142], [6.751, 8.745, 15.839], [8.981, 7.817, 13.443], [2.578, 7.159, 15.847], [3.716, 0.393, 18.098], [5.251, 9.188, 17.659], [2.072, 4.986, 15.594]]}, "structure_after_r2SCAN": {"cell_angstrom": [10.5, 10.5, 29.0], "elements": "Si O O Si O O Si O O O O O O O O O O O Si Si O Si O O O O Si Si O O Si O O Si Si O Si O Si Si O O O O Si Si O O O O O O O Si Si O O O Si Si Si O O Si O O O Si O O O Si O Hf Hf O Hf O O O Hf O O Hf O O O O O O Hf Hf Hf O O O O Hf O Hf Hf O O Hf Hf O O Hf O Hf Hf O Hf O Hf O Hf O O O O O Hf O O Hf O O O Hf O O O O O O O O O O O Hf O Hf O O O Rb O O Y O Y O Rb O Y Y O Y O Y", "tags": "110110010111001001101111011001000100010100000111100100100011011010001010111222122112212221121211222211121221122221121111221122121121211221221112111111111111111111", "positions_angstrom": [[3.867, 10.133, 11.533], [3.43, 6.796, 9.805], [6.627, 9.704, 5.525], [1.097, 0.515, 11.147], [2.119, 10.199, 14.965], [6.718, 4.893, 7.719], [4.509, 2.993, 8.432], [5.892, 2.923, 9.284], [7.6, 8.615, 7.817], [2.698, 0.796, 11.3], [5.383, 5.622, 11.403], [4.075, 9.721, 9.962], [5.556, 5.339, 5.382], [1.045, 4.351, 6.043], [0.911, 9.57, 10.444], [8.348, 3.036, 8.382], [1.243, 9.675, 5.656], [7.547, 4.743, 10.275], [0.468, 5.752, 11.151], [0.204, 8.68, 6.432], [2.808, 9.227, 12.559], [6.306, 9.632, 11.987], [7.303, 9.427, 13.259], [10.24, 6.12, 12.505], [4.457, 6.346, 7.501], [0.632, 0.335, 12.71], [6.887, 6.084, 10.942], [7.862, 9.688, 6.602], [9.864, 2.401, 6.345], [10.354, 4.392, 10.457], [4.021, 10.445, 8.542], [7.293, 3.114, 5.934], [2.915, 6.08, 5.409], [0.656, 3.066, 9.951], [3.371, 5.82, 8.564], [4.822, 3.277, 6.853], [7.117, 3.914, 8.963], [9.076, 8.466, 9.996], [1.555, 5.878, 6.298], [4.994, 4.687, 12.703], [3.652, 4.265, 8.982], [3.831, 10.454, 5.421], [1.917, 5.953, 7.879], [3.85, 1.557, 8.631], [6.113, 4.17, 6.38], [2.49, 3.818, 12.088], [6.755, 7.173, 9.756], [0.608, 6.993, 10.104], [5.08, 8.578, 11.954], [1.891, 1.73, 6.274], [5.171, 9.845, 7.56], [2.028, 3.072, 10.753], [8.015, 0.734, 7.09], [0.844, 2.901, 6.779], [1.555, 9.771, 13.537], [9.223, 9.119, 5.924], [2.683, 10.059, 7.706], [0.941, 3.118, 8.392], [0.132, 8.457, 9.578], [7.545, 8.539, 9.456], [2.395, 0.167, 6.219], [3.941, 5.632, 13.485], [7.603, 6.663, 12.217], [8.362, 2.306, 6.911], [5.217, 0.414, 12.14], [4.749, 7.971, 5.502], [0.517, 7.113, 6.041], [4.431, 6.442, 5.887], [6.976, 9.696, 10.484], [0.293, 8.938, 8.04], [0.103, 1.592, 10.422], [5.069, 9.499, 5.961], [8.743, 7.681, 15.524], [6.461, 1.996, 19.062], [9.18, 0.516, 18.044], [3.838, 9.171, 21.34], [4.955, 7.423, 21.629], [6.32, 0.42, 23.102], [2.521, 7.381, 19.239], [3.836, 5.676, 21.341], [4.953, 0.422, 21.626], [7.682, 0.33, 19.415], [2.011, 5.37, 11.633], [7.618, 9.165, 22.73], [3.838, 2.174, 21.339], [8.073, 2.333, 17.968], [9.088, 5.669, 21.341], [6.364, 2.166, 21.143], [8.762, 0.416, 23.152], [5.541, 3.886, 19.483], [9.195, 7.538, 17.652], [2.37, 9.17, 22.734], [1.406, 5.735, 18.958], [3.514, 3.923, 23.153], [4.274, 4.063, 15.772], [2.586, 3.915, 19.396], [8.762, 3.914, 23.151], [4.952, 3.924, 21.627], [8.767, 7.417, 23.158], [7.615, 2.165, 22.728], [1.284, 8.387, 15.938], [10.415, 7.454, 19.478], [10.467, 1.965, 17.429], [2.367, 2.172, 22.729], [6.072, 4.975, 15.503], [1.071, 3.922, 23.103], [9.089, 9.165, 21.34], [1.373, 9.088, 19.078], [5.297, 7.406, 19.393], [10.206, 7.417, 21.632], [10.202, 3.917, 21.628], [1.118, 9.16, 21.15], [7.618, 5.666, 22.73], [10.399, 0.401, 19.561], [6.499, 9.216, 18.971], [3.519, 7.424, 23.16], [1.348, 2.256, 18.942], [0.543, 6.808, 17.132], [2.767, 5.398, 17.43], [5.154, 0.351, 19.46], [6.366, 9.163, 21.146], [6.326, 7.417, 23.103], [4.03, 3.807, 17.875], [10.487, 4.034, 19.17], [6.321, 3.92, 23.101], [2.367, 5.672, 22.733], [5.857, 6.957, 15.455], [1.114, 2.166, 21.145], [2.342, 0.407, 19.199], [9.35, 3.859, 17.188], [6.365, 5.667, 21.145], [7.787, 4.112, 15.885], [1.115, 5.666, 21.147], [8.448, 5.575, 18.02], [0.222, 4.329, 15.921], [3.513, 0.423, 23.152], [9.087, 2.164, 21.337], [2.583, 9.047, 17.338], [1.076, 7.416, 23.108], [1.072, 0.422, 23.102], [7.943, 9.422, 17.326], [6.688, 5.866, 19.105], [6.225, 4.213, 13.584], [10.203, 0.416, 21.628], [5.277, 2.112, 17.481], [10.485, 9.334, 17.458], [7.753, 7.631, 19.133], [4.039, 1.762, 14.354], [4.092, 3.487, 12.09], [1.847, 3.5, 13.499], [4.026, 7.284, 17.344], [5.532, 5.448, 17.538], [3.537, 7.082, 11.84], [2.685, 2.325, 17.391], [9.227, 3.536, 13.436], [0.584, 8.52, 13.912], [6.804, 8.791, 15.502], [9.061, 7.695, 13.334], [2.676, 7.156, 15.431], [3.792, 0.414, 17.637], [5.348, 9.225, 17.2], [2.208, 4.959, 15.235]]}, "run_times": ["melt and quench of 2 cells with the learned potential PET-MAD, 64 runs (162 atoms): 2,376 to 4,956 s each on 4 vCPUs (AMD EPYC, Intel Xeon).", "r²SCAN relaxation, 126 runs (162 atoms): 130 to 880 s each on 16 vCPUs (AMD EPYC, Intel Xeon).", "HSE06 single point, 4 runs (162 atoms): 788 to 1,684 s each on 16 vCPUs (Intel Xeon)."]}